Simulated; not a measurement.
{"material": "amorphous C₄₃H₂₉N₁₅Si₁₃ at 1.940 g/cm³", "family": "covalent amorphous films", "design": {"base": "C", "second": "H", "second_percent": 29, "third": "Si", "third_percent": 13, "fourth": "N", "fourth_percent": 15, "packing": 71}, "nominal_atomic_percent": {"C": 43.0, "H": 29.0, "N": 15.0, "Si": 13.0}, "method": "One cell of this glass, which learned potentials quenched from the melt and DFT then relaxed. One cell's values scatter about the glass's. Springs hindered gas molecules from forming while it was hot, and where there is Si they also hinder any O from bonding to C or H. The density is an input. So fast a quench leaves far more dangling bonds than a real film has, and the composition may really crystallise or unmix. VASP then calculated the cells in r²SCAN+rVV10 at one k-point, without spin. A learned potential proposes how the ions follow a strain or a field, and directions in which it slides are pinned. That can leave one cell's modulus a fifth too high. The moduli are Voigt's averages, an upper bound. Neighbours are counted within 0.4 Å of the sum of their covalent radii but not across four-membered rings, and their means are over the atoms other than hydrogen. The mean bond length averages each kind of bond's median, and leaves out bonds to hydrogen. The formation energy is from the elements' crystals and molecules, with no correction. The electrons' responses are plain r²SCAN's. The spectrum is of independent electrons on a finer mesh, with the empty bands raised by HSE06's shift. The index is at 633 nm, from ε∞ in a finite field, with that spectrum's dispersion.", "check_against_measurements": {"summary": "Against measurements on deposited films, at their measured densities, this method's mean error, and its root-mean-square error in a change, were: Young's modulus 15% high and 31% (9 cases, and 4 with no value); index 31% high and 76% (10 cases, and 7 with no value); dielectric constant κ 4% low and 23% (13 cases, and 1 with no value). Over amorphous materials of all sorts, they were 1% high and 2% for 50 bond lengths, and 1% high and 13% for 53 coordination numbers. The index did no better than predicting no change. No formation energy or thermal conductivity was compared.", "properties": {"Young's modulus": {"bar": "missed, with an error in a change of 31%, against a bar of 22% and 143% for predicting no change", "least_change_taken_as_resolved": "37%"}, "dielectric constant κ": {"bar": "missed, with an error in a change of 23%, against a bar of 15% and 40% for predicting no change", "least_change_taken_as_resolved": "27%"}, "mean bond length": {"bar": "missed, with an error in a change of 2.7% among films, against a bar of 2% and 22% for predicting no change", "least_change_taken_as_resolved": "4%"}, "mean coordination number": {"bar": "missed, with an error in a change of 13% (15% among films), against a bar of 10% and 69% for predicting no change", "least_change_taken_as_resolved": "17%"}}, "failed": {"refractive index": "an error in a change of 76%, against a bar of 3.5% and 18% for predicting no change"}}, "atoms_in_the_cell": {"C": 55, "H": 37, "N": 19, "Si": 17}, "density_g_per_cm3": 1.94, "youngs_modulus_gpa": 113.403, "mean_coordination": 3.242, "mean_bond_length_angstrom": 1.599, "formation_energy_ev_per_atom": -0.103, "pressure_gpa": 0.623, "bulk_modulus_gpa": 71.399, "shear_modulus_gpa": 45.902, "hse06_gap_between_levels_at_gamma_ev": 0.412, "failures": ["It gave no response to a field. Its Born charges missed their sum rule by over 0.1 e an atom, as a stalled run's can, and it is left out."], "structure_from_the_learned_potential": {"cubic_cell_side_angstrom": 10.726, "positions_angstrom": {"C": [[9.502, 2.506, 1.14], [3.061, 1.742, 0.605], [8.287, 9.169, 3.356], [4.091, 6.559, 1.637], [6.544, 6.901, 3.661], [3.036, 10.02, 10.64], [1.173, 3.319, 1.12], [0.22, 7.573, 7.526], [1.968, 0.359, 3.989], [7.138, 8.954, 2.531], [3.666, 0.447, 0.326], [3.973, 2.837, 0.621], [3.518, 4.102, 1.255], [5.68, 9.869, 0.863], [5.113, 0.349, 0.477], [4.539, 5.258, 1.06], [1.727, 5.721, 1.495], [0.133, 8.274, 0.445], [8.203, 8.732, 4.772], [8.922, 6.863, 1.303], [2.076, 4.559, 8.295], [0.349, 5.977, 1.382], [8.842, 2.574, 6.216], [7.832, 0.222, 1.306], [7.344, 1.423, 0.782], [1.733, 5.67, 4.825], [10.156, 4.932, 1.259], [6.794, 6.408, 6.63], [8.096, 2.623, 0.882], [9.324, 9.969, 2.872], [9.136, 0.159, 1.826], [3.803, 7.981, 9.496], [2.089, 4.391, 1.257], [0.712, 0.966, 1.225], [10.362, 7.202, 1.066], [10.693, 1.107, 5.316], [10.49, 3.575, 1.179], [4.884, 8.715, 0.849], [9.996, 6.432, 7.809], [2.739, 6.738, 1.754], [5.929, 1.472, 0.46], [10.066, 1.199, 1.398], [1.763, 5.304, 9.371], [3.815, 8.808, 10.569], [7.102, 5.114, 6.968], [5.361, 2.726, 0.368], [0.474, 1.522, 8.47], [9.758, 2.264, 5.282], [2.581, 9.616, 7.006], [6.925, 9.885, 1.523], [6.218, 7.831, 2.686], [5.104, 7.676, 1.728], [8.075, 9.651, 5.741], [1.285, 1.295, 4.656], [1.662, 1.971, 0.949]], "H": [[10.221, 9.089, 0.129], [8.673, 7.032, 2.348], [0.237, 7.82, 6.464], [8.205, 7.396, 0.685], [10.331, 5.501, 7.353], [1.928, 10.173, 6.341], [3.032, 8.12, 8.753], [9.784, 2.812, 4.337], [1.762, 2.252, 4.865], [2.376, 7.717, 2.049], [10.264, 9.966, 3.4], [8.877, 6.108, 4.961], [4.426, 10.349, 2.948], [1.27, 5.591, 5.808], [1.048, 10.668, 1.321], [1.508, 10.114, 3.815], [1.235, 7.324, 7.828], [0.766, 5.331, 9.771], [8.041, 4.017, 3.59], [8.186, 10.692, 5.439], [7.158, 8.247, 9.344], [1.168, 6.423, 4.271], [8.723, 8.284, 8.724], [10.673, 8.488, 8.06], [1.576, 4.722, 4.308], [0.139, 0.792, 6.348], [2.579, 8.582, 6.66], [10.179, 0.255, 4.874], [9.885, 6.254, 8.881], [8.596, 5.297, 0.08], [1.186, 8.325, 0.213], [2.124, 9.633, 7.99], [3.785, 7.464, 4.394], [2.036, 10.068, 10.235], [1.252, 4.046, 7.802], [9.009, 6.636, 7.426], [2.463, 5.988, 9.832]], "N": [[4.267, 2.257, 3.764], [6.073, 2.605, 6.241], [7.219, 4.12, 4.179], [6.811, 5.099, 10.081], [5.461, 9.027, 7.158], [1.677, 1.444, 8.291], [10.003, 1.473, 8.679], [7.754, 8.501, 8.569], [3.46, 3.126, 6.54], [4.83, 7.069, 9.15], [7.306, 0.472, 7.788], [4.48, 4.902, 4.129], [4.021, 6.196, 6.625], [5.745, 4.652, 1.928], [4.509, 1.036, 8.056], [4.882, 4.397, 8.649], [8.842, 5.409, 1.063], [7.248, 2.728, 8.61], [4.418, 0.517, 5.481]], "Si": [[7.692, 6.999, 5.048], [6.077, 5.24, 3.556], [3.184, 2.195, 8.007], [6.642, 4.303, 8.536], [4.282, 10.316, 6.928], [6.108, 1.689, 7.758], [7.178, 9.54, 7.355], [3.789, 0.55, 3.864], [8.514, 1.752, 7.861], [4.288, 3.699, 2.926], [5.265, 7.257, 7.384], [5.14, 5.567, 9.944], [4.588, 2.257, 5.505], [3.533, 6.125, 4.951], [3.685, 4.659, 7.422], [6.773, 3.919, 0.65], [7.399, 3.655, 5.823]]}}, "structure_relaxed_by_dft": {"cubic_cell_side_angstrom": 10.726, "positions_angstrom": {"C": [[9.516, 2.505, 1.109], [3.08, 1.761, 0.478], [8.33, 9.146, 3.349], [4.1, 6.561, 1.684], [6.585, 6.87, 3.668], [3.053, 10.018, 10.615], [1.193, 3.328, 1.071], [0.159, 7.624, 7.382], [1.969, 0.301, 3.99], [7.158, 8.942, 2.542], [3.692, 0.456, 0.262], [4.011, 2.854, 0.575], [3.547, 4.096, 1.264], [5.697, 9.864, 0.869], [5.139, 0.345, 0.437], [4.566, 5.262, 1.1], [1.747, 5.712, 1.512], [0.158, 8.328, 0.579], [8.26, 8.688, 4.767], [8.949, 6.877, 1.361], [2.0, 4.765, 8.315], [0.372, 5.976, 1.404], [8.82, 2.493, 6.201], [7.846, 0.228, 1.325], [7.347, 1.42, 0.786], [1.734, 5.667, 4.832], [10.17, 4.935, 1.248], [6.827, 6.36, 6.628], [8.108, 2.626, 0.884], [9.364, 9.95, 2.864], [9.158, 0.167, 1.831], [3.875, 8.014, 9.484], [2.111, 4.392, 1.245], [0.745, 0.973, 1.192], [10.387, 7.217, 1.134], [10.69, 1.036, 5.32], [10.507, 3.58, 1.139], [4.895, 8.718, 0.881], [9.941, 6.485, 7.701], [2.758, 6.732, 1.815], [5.955, 1.461, 0.429], [10.088, 1.203, 1.386], [1.736, 5.566, 9.348], [3.847, 8.808, 10.58], [7.11, 5.058, 6.951], [5.377, 2.731, 0.357], [0.426, 1.427, 8.484], [9.712, 2.161, 5.252], [2.572, 9.561, 6.975], [6.942, 9.882, 1.536], [6.239, 7.822, 2.712], [5.113, 7.683, 1.779], [8.051, 9.619, 5.711], [1.254, 1.251, 4.607], [1.683, 1.974, 0.884]], "H": [[10.236, 9.14, 0.264], [8.698, 7.034, 2.414], [0.125, 7.881, 6.318], [8.233, 7.429, 0.751], [10.228, 5.562, 7.19], [1.932, 10.136, 6.308], [3.131, 8.184, 8.717], [9.705, 2.677, 4.283], [1.679, 2.25, 4.725], [2.391, 7.7, 2.146], [10.314, 9.944, 3.379], [8.939, 6.045, 4.943], [4.484, 10.382, 2.917], [1.303, 5.444, 5.812], [1.091, 10.675, 1.29], [1.549, 10.02, 3.912], [1.185, 7.363, 7.635], [0.75, 5.655, 9.782], [8.003, 3.894, 3.554], [8.078, 10.667, 5.386], [7.146, 8.36, 9.388], [1.153, 6.492, 4.407], [8.716, 8.442, 8.831], [10.635, 8.539, 7.936], [1.569, 4.796, 4.19], [0.197, 0.807, 6.364], [2.609, 8.537, 6.594], [10.198, 0.133, 4.952], [9.895, 6.282, 8.776], [8.544, 5.331, 0.13], [1.221, 8.426, 0.404], [2.094, 9.551, 7.95], [3.812, 7.474, 4.43], [2.054, 10.048, 10.197], [1.168, 4.201, 7.889], [8.93, 6.72, 7.406], [2.488, 6.2, 9.809]], "N": [[4.186, 2.256, 3.81], [6.027, 2.577, 6.245], [7.2, 4.054, 4.159], [6.847, 5.086, 10.078], [5.461, 8.984, 7.127], [1.61, 1.378, 8.233], [9.947, 1.385, 8.724], [7.74, 8.476, 8.575], [3.408, 3.098, 6.649], [4.86, 7.067, 9.16], [7.284, 0.431, 7.766], [4.482, 4.897, 4.153], [4.03, 6.171, 6.643], [5.754, 4.666, 1.932], [4.509, 0.964, 8.053], [4.879, 4.437, 8.68], [8.854, 5.428, 1.103], [7.225, 2.688, 8.601], [4.386, 0.492, 5.487]], "Si": [[7.754, 6.944, 5.042], [6.089, 5.221, 3.564], [3.17, 2.129, 8.164], [6.62, 4.273, 8.536], [4.272, 10.282, 6.932], [6.084, 1.643, 7.756], [7.166, 9.505, 7.341], [3.792, 0.535, 3.863], [8.495, 1.697, 7.877], [4.25, 3.691, 2.963], [5.288, 7.214, 7.378], [5.172, 5.581, 9.975], [4.504, 2.25, 5.566], [3.543, 6.122, 4.974], [3.64, 4.648, 7.488], [6.785, 3.916, 0.66], [7.382, 3.592, 5.812]]}}, "run_times": ["melt and quenches on learned NEPs in LAMMPS, and an anneal on PET-MAD-S 1.6, 6 runs (123 to 128 atoms): 8,008 to 8,447 s each on 4 vCPUs (AMD EPYC).", "r²SCAN+rVV10 relaxation in VASP, 6 runs (123 to 128 atoms): 429 to 1,356 s each on 16 vCPUs (AMD EPYC).", "r²SCAN response to a field in VASP, 3 runs (126 to 128 atoms): 1,359 to 2,765 s each on 16 vCPUs (AMD EPYC).", "a step, with no result, 2 runs: 4,764 to 7,364 s each on 16 vCPUs (AMD EPYC, Intel Xeon).", "r²SCAN+rVV10 elastic constants in VASP, 6 runs (123 to 128 atoms): 654 to 1,359 s each on 16 vCPUs (AMD EPYC, Intel Xeon).", "HSE06 levels in VASP, 4 runs (126 to 128 atoms): 104 to 669 s each on 16 vCPUs (AMD EPYC).", "r²SCAN optical spectrum in VASP, 4 runs (126 to 128 atoms): 292 to 794 s each on 16 vCPUs (AMD EPYC, Intel Xeon).", "r²SCAN+rVV10 force constants in VASP (128 atoms): 816 s on 16 vCPUs (AMD EPYC).", "r²SCAN response to a field in VASP, with no result: 51 s on 16 vCPUs (AMD EPYC)."]}